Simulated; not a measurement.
{"formula": "La3RuC3", "space_group": "Cmcm", "property": "relaxed structure and formation energy", "method": {"name": "r²SCAN", "program": "dft", "known_error": "On alloys and other crystals with few anions or none in our tests, it missed measured formation enthalpies by 0.05 eV per atom and volumes by 1.5% on average. Its competing phases and elements may have used any of our builds. Put on one zero, their energies agreed within 0.13 meV per atom in nine of ten, but about one magnetic run in fifty ended in another state."}, "notes": ["A learned potential took the relaxation's first steps, and DFT finished it. No distortion of lower symmetry was looked for, except any that an order of spins or orbitals brings, so the crystal may be unstable against one.", "The hull is built from a list of measured and predicted phases of these elements, in the same method. Most of those were relaxed by a learned potential and then loosely by DFT, which in a few left the potential's cell as it was.", "In our tests the cohesive energies of 22 transition metals missed by 0.4 eV per atom on average, and a compound carries its elements' errors in proportion.", "The states at the Fermi level are averaged over about 0.1 eV.", "A label such as La1 counts that element's sites, in the structure's order.", "The formation energy is relative to double hcp La, hcp Ru and graphite.", "Our list of phases has no other structure of this formula, so none was compared."], "values": {"formation_energy_eV_per_atom": -0.243, "energy_above_hull_meV_per_atom": 114, "cohesive_energy_eV_per_atom": 6.09, "band_gap_eV": 0.0, "states_at_fermi_level_per_eV_per_atom": 0.55, "unenhanced_sommerfeld_coefficient_mJ_per_K2_per_mol_of_atoms": 1.3, "density_g_per_cm3": 6.79, "volume_Å3_per_atom": 19.34, "magnetic_order": "none", "dimensions_of_bonding": 3, "is_polar": false, "nearest_neighbours_Å": {"Ru–C": 1.9, "La–C": 2.55}, "neighbours": {"La1": "5 C (1 at 2.55, 2 at 2.75 and 2 at 2.76 Å), 2 Ru at 3.47 Å and 10 La at 3.48 to 3.81 Å", "La2": "5 C (1 at 2.63, 3 at 2.76 and 1 at 2.86 Å), 3 Ru (1 at 3.29 and 2 at 3.43 Å) and 7 La at 3.48 to 3.83 Å", "Ru": "3 C (2 at 1.90 and 1 at 1.95 Å) and 8 La (2 at 3.29, 4 at 3.43 and 2 at 3.47 Å) [RuC₃ trigonal plane]", "C1": "1 Ru at 1.95 Å and 5 La (1 at 2.55, 2 at 2.63 and 2 at 2.76 Å)", "C2": "1 Ru at 1.90 Å and 5 La (1 at 2.75, 3 at 2.76 and 1 at 2.86 Å)"}, "lowest_mixture_of_other_formulas": [{"formula": "La11Ru3C18", "space_group": "R-3", "share_of_atoms": 0.762, "formation_energy_eV_per_atom": -0.375, "structure_is_by_analogy": true}, {"formula": "La2Ru", "space_group": "Pnma", "share_of_atoms": 0.179, "formation_energy_eV_per_atom": -0.319, "structure_is_from": "OQMD"}, {"formula": "La4Ru", "space_group": "I4_1/amd", "share_of_atoms": 0.059, "formation_energy_eV_per_atom": -0.244, "structure_is_from": "Alexandria"}], "energy_above_that_mixture_meV_per_atom": 114}, "structure": {"cell": {"a": 8.954, "b": 10.952, "c": 5.521}, "sites": [["La", "4c", 0, 0.1096, 0.25], ["La", "8g", 0.2065, 0.3787, 0.25], ["Ru", "4c", 0, 0.6986, 0.25], ["C", "4c", 0, 0.8768, 0.25], ["C", "8g", 0.1944, 0.6302, 0.25]], "relaxed_in": "r²SCAN", "before_relaxation": {"source": "a guess, made by putting other elements into a known structure and scaling its cell", "space_group": "Cmcm", "cell": {"a": 9.149, "b": 11.009, "c": 5.362}, "sites": [["La", "4c", 0, 0.1079, 0.25], ["La", "8g", 0.2155, 0.3802, 0.25], ["Ru", "4c", 0, 0.6936, 0.25], ["C", "4c", 0, 0.879, 0.25], ["C", "8g", 0.2064, 0.6252, 0.25]]}}, "notes_on_the_results": {"notes": ["Through its 5 C, La1 shares edges with 8 La, and corners with 4 La (La–C–La 77 to 174°) and 5 Ru. Through its 5 C, La2 shares edges with 7 La and 1 Ru, and corners with 6 La (La–C–La 77 to 179°) and 3 Ru. Through its 3 C, Ru shares edges with 2 La, and corners with 11 La.", "No lower state came from starting with parallel or opposed spins."]}, "run_times": {"relaxation_and_ground_state": ["The learned potential PET-MAD, first guess at the structure, which DFT may not use (14 atoms): 18 s on 4 vCPUs (AMD EPYC).", "r²SCAN single point, 7 runs (14 atoms): from 15 s (120 k-points, light settings) to 57 s (120 k-points, spin-polarised, light settings) on 4 vCPUs (AMD EPYC), summing to 3.0 min.", "r²SCAN single point, 5 runs: from 11 s (14 atoms, 336 k-points) to 23 s (28 atoms, 64 k-points, spin-polarised, light settings) on 16 vCPUs (AMD EPYC), summing to 85 s.", "r²SCAN relaxation (14 atoms, 180 k-points, 6 steps): 15 s on 16 vCPUs (AMD EPYC).", "r²SCAN single point with band energies (14 atoms, 180 k-points, bands at 137 k-points): 17 s on 16 vCPUs (AMD EPYC).", "Together these used 45 vCPU-minutes."]}}